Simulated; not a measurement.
{"formula": "YCr6S8", "space_group": "R-3", "property": "magnetic moments under pressure", "method": {"name": "r²SCAN, from cells of slightly less and more volume with the shape and atoms relaxed, at 0 K", "program": "dft", "known_error": "In our tests of r²SCAN on three strongly magnetic metals, the net moment's fall with pressure was within 12% of the measured one in two of them, but three times too small in YFe₂, and in 29 crystals whose d ln m/d ln V was 1 or more, another meta-GGA found no magnetic order in half, and typically differed by a factor of two in the rest."}, "notes": ["r²SCAN can give V, Cr or Mn moments that are too large, or that the real metal lacks, and may then make it far too soft. In one test, on ten metals in which a third or more of the atoms were of those elements and had at least 1 μB, three bulk moduli were 24 to 43% below the measured ones, and the rest within 18%.", "The remaining notes are on the crystal's structure and ground state.", "r²SCAN can give a metal moments that are too large, or that the real one lacks, and can choose the wrong order.", "r²SCAN's large moments on Cr made several metals' volumes over 5% too large in our tests.", "r²SCAN puts the magnetic metals Cr, Fe and Co too low in energy beside many of their compounds, so this crystal's energy above the hull may be too high."], "caution": "The crystal's structure or ground state is in some doubt; see the notes after the results.", "structure": {"cell": {"a": 9.122, "c": 11.152}, "sites": [["Y", "3a", 0, 0, 0], ["Cr", "18f", 0.0236, 0.1942, 0.3919], ["S", "6c", 0, 0, 0.2446], ["S", "18f", 0.0102, 0.3912, 0.2512]], "relaxed_in": "r²SCAN", "starting_structure": "a guess, made by putting other elements into another crystal's structure, and relaxing or resizing it with learned potentials"}, "values": {"log_moment_slope_with_log_volume": 0.58, "hydrostatic_bulk_modulus_GPa": 65.4}, "ground_state": {"method": "r²SCAN", "program": "dft", "energy_above_hull_meV_per_atom": 79, "magnetic_order": "antiferromagnetic"}, "notes_on_the_results": {"notes": ["With 2% less and more volume (steps of 0.02 in ln V), and the shape and atoms relaxed, in the same magnetic order, the pressure changes by +1.37 and −1.25 GPa, which is a bulk modulus of 65.4 GPa. Each 1% of volume changes a by 0.44% and c by 0.12%.", "The integral of the spin density's size, which is 1.37 μB per atom, changes by −1.19% when squeezed and by +1.13% when stretched, so d ln m/d ln V is 0.58.", "The remaining notes are on the crystal's structure and ground state.", "A non-collinear magnetic order, of which none was calculated, is likely to be lower.", "In its magnetic order, a distortion strains the crystal by up to 1.3% and shifts atoms by up to 0.07 Å, which is averaged out in the structure that is given.", "The ground state's bands, in r²SCAN, touch or overlap only slightly, and that functional can close a real gap."]}, "run_times": {"this_property": ["r²SCAN relaxation in a fixed cell, 9 runs (30 atoms, 6×6×6 k-mesh, spin-polarised): from 4.8 min (2 steps) to 14 min (5 steps) on 16 vCPUs (Intel Xeon), summing to 81 min."]}}